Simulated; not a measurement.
{"formula": "Pd4PtSn", "space_group": "Cmmm", "property": "Bader charges", "method": {"name": "r²SCAN, with Bader's analysis of the density", "program": "our DFT code", "known_error": "In our tests on over 100 crystals, our DFT code's and VASP's mean charges of an element differed by 0.01 e in the median, and by about 0.3 e at most, in perchlorates, where our DFT code's match a calculation with all the electrons."}, "notes": ["A Bader charge is not an oxidation state: in a salt it's usually smaller, and in an alloy it also counts how the atoms share the space.", "Our own script averages the atoms' charges, and gives any maximum of the density on a bond between two like atoms of a non-metal or metalloid to those atoms.", "Electrons between the atoms, as in an electride, count as an atom's unless the density has a maximum there.", "The values leave out spin–orbit coupling."], "structure": {"cell": {"a": 4.062, "b": 11.422, "c": 4.062}, "sites": [["Pd", "4i", 0, 0.3328, 0], ["Pd", "4j", 0, 0.1661, 0.5], ["Pt", "2a", 0, 0, 0], ["Sn", "2c", 0.5, 0, 0.5]], "relaxed_in": "r²SCAN", "starting_structure": "a calculated one from the Alexandria database"}, "values": {"mean_charges_e": {"Pd": -0.13, "Pt": -0.51, "Sn": 1.04}, "mean_basin_volumes_Å3": {"Pd": 15.5, "Pt": 17.8, "Sn": 14.5}}, "ground_state": {"method": "r²SCAN", "program": "our DFT code", "energy_above_hull_meV_per_atom": 33, "magnetic_order": "none"}, "run_times": {"this_property": ["Our DFT code, r²SCAN single point with Bader charges (6 atoms, 900 k-points): 27 s on 4 vCPUs (AMD EPYC)."]}}